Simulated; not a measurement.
{"material": "TiAl(101) on SiO₂(0001) (quartz structure)", "family": "metal films on ceramics with which they would react", "design": {"metal": "TiAl(101)", "substrate": "SiO2(0001)"}, "interface": "TiAl(101) on SiO₂(0001) (quartz structure)", "metal_structure": "L1₀", "model": "A clean film on a clean face, at 0 K. It is strained to a common cell with at least six of its atoms to a layer, and never to a smaller one or a multiple of that, even where the two lattices match, so it usually meets the face at many different sites. The work of adhesion is the work to part them, or twice the metal's surface energy if that is less. The contact angle follows from it by the Young–Dupré equation.", "method": "r²SCAN+rVV10 with PAW, in the DFT code. The learned potential PET-MAD searched for the face's reconstruction and the film's placing, and DFT relaxed the lowest that it found, with the ceramic's lower half held and the film's outer layers rigid. There is no dipole correction. Each material's crystal, the ceramic's surface energy and the metal's were calculated once beforehand, and aren't among this design's timed runs. The crystals are from the DFT code, and a surface energy whose method isn't given above is from the DFT code.", "check_against_measurements": {"summary": "This method failed its check. On 45 pairs that would react, changes in the work of adhesion were 1.3 J/m² from those of liquid drops, mostly read at second hand, where 0.45 was allowed and predicting none gives 0.94. Under half of the large changes had the right sign. The drops' works were divided by 0.78, for temperature. A real drop lies on the products of its reaction, while this film lies on the unreacted crystal. The angle was not scored, and the height and any barrier are unchecked.", "properties": {}}, "warnings": ["The film is perfectly ordered, and none of its elements is let gather at a face. Its contact angle is only formal."], "work_of_adhesion_J_per_m2": 0.28, "work_to_part_J_per_m2": 0.28, "work_to_part_before_sides_relax_J_per_m2": 0.28, "work_to_part_by_PET_MAD_J_per_m2": 0.18, "given_back_as_sides_relax_J_per_m2": {"film": 0.0, "ceramic": 0.01}, "contact_angle_degrees": 150, "metal_surface_energy_J_per_m2": 2.05, "ceramic_surface_energy_mean_of_both_faces_J_per_m2": 0.79, "first_layer_above_highest_ceramic_atom_angstrom": 3.24, "first_layer_to_nearest_ceramic_atom": {"Al–O": {"least_angstrom": 3.25, "mean_angstrom": 3.36, "film_atoms": 3, "film_atoms_near_the_least": 3, "near_means_within_angstrom": 0.35}, "Al–Si": {"least_angstrom": 4.13, "mean_angstrom": 4.16, "film_atoms": 3, "film_atoms_near_the_least": 3, "near_means_within_angstrom": 0.35}, "Ti–O": {"least_angstrom": 3.28, "mean_angstrom": 3.41, "film_atoms": 3, "film_atoms_near_the_least": 3, "near_means_within_angstrom": 0.35}, "Ti–Si": {"least_angstrom": 4.23, "mean_angstrom": 4.26, "film_atoms": 3, "film_atoms_near_the_least": 3, "near_means_within_angstrom": 0.35}}, "in_the_top_angstrom_of_a_cell_of_the_bare_face": "3 O and 2 Si", "area_angstrom2": 41.1, "film_principal_strains": [0.0026, -0.0122], "angle_as_laid_between_film_shortest_in_plane_bond_and_face_shortest_repeat_degrees": 30.0, "k_mesh": [5, 3, 1], "electron_barrier_with_HSE06_edges_eV": 2.16, "ceramic_HSE06_gap_on_its_mesh_eV": 7.91, "barrier_range_over_the_middle_atoms_eV": 0.11, "barrier_definition": "The bulk's HSE06 conduction edge, lined up on the electrostatic potential at the slab's middle atoms, less the slab's r²SCAN+rVV10 Fermi level. The range is the span of those atoms' line-ups. That span is between single sites of a thin, relaxed slab, and isn't the mean's error. In 173 test designs the innermost atoms alone moved the mean by at most about 0.25 eV.", "crystals": ["TiAl is indexed in P4/mmm, with a = 2.806 Å, c = 4.057 Å, as DFT relaxed it. It started from the Materials Project's entry mp-1953, which PET-MAD relaxed first."], "registry": "Every atom of the first layer ends atop one O of the ceramic, within 0.27 Å sideways.", "structure_relaxed_by_PET_MAD": {"cell_angstrom": [[-2.436, 4.22, 0.0], [-7.309, -4.22, 0.0], [0.0, 0.0, 34.434]], "elements": ["O", "O", "Si", "Si", "O", "O", "O", "O", "Si", "Si", "O", "O", "O", "O", "Si", "Si", "O", "O", "O", "O", "Si", "Si", "O", "O", "O", "O", "Si", "Si", "O", "O", "O", "O", "Si", "Si", "O", "O", "O", "O", "Si", "Si", "O", "O", "O", "O", "Si", "Si", "O", "O", "O", "O", "Si", "Si", "O", "O", "Ti", "Ti", "Ti", "Al", "Al", "Al", "Ti", "Ti", "Ti", "Al", "Al", "Al", "Ti", "Ti", "Ti", "Al", "Al", "Al", "Ti", "Ti", "Ti", "Al", "Al", "Al"], "positions_angstrom": [[-3.026, 2.287, 5.584], [-5.462, -1.933, 5.584], [-1.179, -0.547, 6.124], [-6.052, -0.547, 6.124], [-5.089, 0.677, 5.731], [-7.525, -3.543, 5.731], [-2.642, -0.28, 5.5], [-7.515, -0.28, 5.5], [-3.554, 0.877, 6.151], [-5.991, -3.343, 6.151], [-1.324, -0.663, 7.738], [-6.196, -0.663, 7.738], [-3.422, 0.825, 7.778], [-8.295, 0.825, 7.778], [-2.503, -0.132, 8.711], [-7.375, -0.132, 8.711], [-3.466, -1.294, 9.27], [-8.338, -1.294, 9.27], [-1.797, 0.557, 9.984], [-6.67, 0.557, 9.984], [-1.138, 1.922, 10.525], [-6.011, 1.922, 10.525], [-4.532, 1.703, 11.128], [-6.968, -2.517, 11.128], [-2.087, 2.487, 11.708], [-4.524, -1.733, 11.708], [-3.567, 2.261, 12.306], [-6.004, -1.959, 12.306], [-1.634, -0.561, 12.95], [-6.498, -0.562, 12.966], [-3.541, 1.166, 13.519], [-6.006, -3.074, 13.496], [-2.61, -0.007, 14.097], [-7.505, -0.012, 14.089], [-3.482, -1.238, 14.688], [-8.352, -1.258, 14.68], [-1.788, 0.567, 15.385], [-6.754, 0.604, 15.394], [-1.292, 1.992, 15.918], [-6.196, 2.007, 15.917], [-4.91, 1.63, 16.856], [-7.343, -2.476, 16.938], [-2.362, 2.694, 16.925], [-4.785, -1.436, 16.938], [-4.784, 1.568, 18.459], [-7.226, -2.606, 18.541], [-6.242, 1.775, 19.118], [-1.364, 1.856, 19.268], [-4.195, 0.161, 19.001], [-9.071, 0.166, 18.886], [-4.76, -1.284, 18.537], [-2.34, 2.938, 18.51], [-6.237, -1.483, 19.18], [-3.849, 2.757, 19.014], [-8.798, 3.021, 21.989], [-11.23, 1.635, 21.94], [-13.669, 0.217, 22.055], [-6.368, 1.634, 21.981], [-8.798, 0.229, 21.99], [-11.243, -1.17, 21.974], [-7.136, 0.154, 24.316], [-9.567, -1.256, 24.307], [-12.011, -2.648, 24.32], [-7.145, 2.975, 24.296], [-9.576, 1.565, 24.277], [-12.0, 0.169, 24.289], [-7.933, 1.54, 26.626], [-10.369, 0.133, 26.626], [-12.806, -1.273, 26.626], [-7.933, 4.353, 26.626], [-10.369, 2.946, 26.626], [-12.806, 1.54, 26.626], [-8.721, 2.906, 28.934], [-11.158, 1.499, 28.934], [-13.594, 0.092, 28.934], [-6.285, 1.499, 28.934], [-8.721, 0.092, 28.934], [-11.158, -1.314, 28.934]]}, "structure_relaxed_by_DFT": {"cell_angstrom": [[-2.436, 4.22, 0.0], [-7.309, -4.22, 0.0], [0.0, 0.0, 34.434]], "elements": ["O", "O", "Si", "Si", "O", "O", "O", "O", "Si", "Si", "O", "O", "O", "O", "Si", "Si", "O", "O", "O", "O", "Si", "Si", "O", "O", "O", "O", "Si", "Si", "O", "O", "O", "O", "Si", "Si", "O", "O", "O", "O", "Si", "Si", "O", "O", "O", "O", "Si", "Si", "O", "O", "O", "O", "Si", "Si", "O", "O", "Ti", "Ti", "Ti", "Al", "Al", "Al", "Ti", "Ti", "Ti", "Al", "Al", "Al", "Ti", "Ti", "Ti", "Al", "Al", "Al", "Ti", "Ti", "Ti", "Al", "Al", "Al"], "positions_angstrom": [[-3.026, 2.287, 5.584], [-5.462, -1.933, 5.584], [-1.179, -0.547, 6.124], [-6.052, -0.547, 6.124], [-5.089, 0.677, 5.731], [-7.525, -3.543, 5.731], [-2.642, -0.28, 5.5], [-7.515, -0.28, 5.5], [-3.554, 0.877, 6.151], [-5.991, -3.343, 6.151], [-1.324, -0.663, 7.738], [-6.196, -0.663, 7.738], [-3.422, 0.825, 7.778], [-8.295, 0.825, 7.778], [-2.503, -0.132, 8.711], [-7.375, -0.132, 8.711], [-3.466, -1.294, 9.27], [-8.338, -1.294, 9.27], [-1.797, 0.557, 9.984], [-6.67, 0.557, 9.984], [-1.138, 1.922, 10.525], [-6.011, 1.922, 10.525], [-4.532, 1.703, 11.128], [-6.968, -2.517, 11.128], [-2.087, 2.487, 11.708], [-4.524, -1.733, 11.708], [-3.567, 2.261, 12.306], [-6.004, -1.959, 12.306], [-1.627, -0.552, 12.923], [-6.496, -0.552, 12.928], [-3.557, 1.141, 13.479], [-6.003, -3.086, 13.47], [-2.619, -0.02, 14.088], [-7.5, -0.022, 14.084], [-3.473, -1.28, 14.616], [-8.343, -1.288, 14.613], [-1.818, 0.577, 15.355], [-6.723, 0.59, 15.357], [-1.286, 1.997, 15.898], [-6.17, 2.001, 15.897], [-4.874, 1.66, 16.812], [-7.313, -2.52, 16.846], [-2.335, 2.758, 16.863], [-4.766, -1.437, 16.87], [-4.76, 1.59, 18.436], [-7.201, -2.61, 18.47], [-6.227, 1.786, 19.07], [-1.356, 1.824, 19.125], [-4.154, 0.172, 18.889], [-9.037, 0.177, 18.856], [-4.741, -1.273, 18.486], [-2.316, 2.954, 18.473], [-6.24, -1.446, 19.036], [-3.823, 2.779, 18.979], [-8.768, 3.032, 22.412], [-11.207, 1.626, 22.396], [-13.644, 0.218, 22.439], [-6.338, 1.636, 22.313], [-8.776, 0.231, 22.318], [-11.214, -1.18, 22.32], [-7.115, 0.161, 24.688], [-9.547, -1.248, 24.689], [-11.987, -2.648, 24.695], [-7.117, 2.974, 24.666], [-9.551, 1.567, 24.657], [-11.981, 0.165, 24.662], [-7.913, 1.546, 26.986], [-10.349, 0.139, 26.986], [-12.785, -1.267, 26.986], [-7.913, 4.359, 26.986], [-10.349, 2.952, 26.986], [-12.785, 1.546, 26.986], [-8.701, 2.912, 29.293], [-11.138, 1.505, 29.293], [-13.574, 0.098, 29.293], [-6.265, 1.505, 29.293], [-8.701, 0.098, 29.293], [-11.138, -1.308, 29.293]]}, "notes_on_the_results": {"warnings": ["By PET-MAD's energies of known phases, these two would react, by 0.47 eV an atom. This is their contact before any new phase has grown."]}, "run_times": ["search of a film's placings with PET-MAD (78 atoms): 69 s on 16 vCPUs (AMD EPYC).", "r²SCAN+rVV10 relaxation of a slab, 5 runs (24 to 78 atoms): 34 to 255 s each on 16 vCPUs (AMD EPYC, Intel Xeon).", "r²SCAN+rVV10 relaxation of a joined cell (78 atoms): 306 s on 16 vCPUs (Intel Xeon).", "r²SCAN+rVV10 relaxation of a bare slab, 2 runs (54 atoms): 60 to 74 s each on 16 vCPUs (Intel Xeon).", "r²SCAN+rVV10 relaxation of a bare film in the DFT code, 2 runs (24 atoms): 41 to 60 s each on 16 vCPUs (AMD EPYC, Intel Xeon).", "r²SCAN+rVV10 single point of a crystal (9 atoms): 11 s on 16 vCPUs (Intel Xeon).", "HSE06 single point of a crystal (9 atoms): 10 s on 16 vCPUs (AMD EPYC).", "r²SCAN+rVV10 single point of a joined cell (78 atoms): 39 s on 16 vCPUs (Intel Xeon)."]}